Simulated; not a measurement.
{"formula": "NpRh2Ge2", "space_group": "I4/mmm", "property": "a calculation that gave no result", "of": {"calculation": "a slab", "settings": {"faces": 3, "most_electrons": 2100, "hybrid_electrons": 1200, "states": true, "thickness": 12, "hybrid": false}, "face": "(1 0 1)", "cut": "2 of 2"}, "method": {"name": "a slab, for the crystal as relaxed in r²SCAN", "program": "dft"}, "notes": ["The remaining notes are on the crystal's structure and ground state.", "A partly filled 5f shell has several states in r²SCAN, and a calculation can end in one that is up to 0.1 eV per atom above the lowest, with another gap and another ranking of the magnetic orders. In our tests, r²SCAN's volumes for metals with moments on uranium, plutonium or americium ran from 6% too small to 15% too large.", "The ground state's moments on neptunium are the spins alone, without the orbital moments that spin–orbit coupling brings. The real moments on neptunium, and their order, may be quite different, and in many such metals they vanish.", "DFT can miss strong correlation in the 5f bands of neptunium, so the real states at the Fermi level may be quite different.", "r²SCAN can give a metal moments that are too large, or that the real one lacks, and can choose the wrong order."], "caution": "The crystal's structure or ground state is in some doubt; see the notes after the results.", "structure": {"cell": {"a": 4.133, "c": 10.483}, "sites": [["Np", "2a", 0, 0, 0], ["Rh", "4d", 0, 0.5, 0.25], ["Ge", "4e", 0, 0, 0.3762]], "relaxed_in": "r²SCAN", "starting_structure": "a calculated one from the Materials Project"}, "ground_state": {"method": "r²SCAN", "program": "dft", "energy_above_hull_meV_per_atom": 0, "magnetic_order": "ferromagnetic", "kind_of_order_is_decided_in_this_method": false}, "notes_on_the_results": {"notes": ["The slab of (1 0 1) gave no values. A run needed more time or memory than it was given.", "The remaining notes are on the crystal's structure and ground state.", "The magnetic order is undecided, since an order that lay near or below parallel spins in rougher runs has no final run on this structure."]}, "run_times": {"this_calculation": ["The learned potential PET-OMat, first guess at the structure, which DFT may not use (10 atoms): 10 s on 4 vCPUs (AMD EPYC).", "The learned potential PET-OMat, screening and relaxations of candidate slabs, 3 runs (at most 96 atoms): from 51 s (1 face) to 3.3 min (12 faces) on 16 vCPUs (AMD EPYC), summing to 5.4 min.", "r²SCAN relaxation in a fixed cell, with its SCF unconverged, 5 runs (spin-polarised, cell with vacuum): from 8.3 min (20 atoms, 45 k-points) to 1.8 h (40 atoms, 36 k-points, 3 steps) on 16 vCPUs (AMD EPYC), summing to 3.9 h.", "r²SCAN relaxation in a fixed cell, 3 runs (spin-polarised, cell with vacuum): from 18 min (20 atoms, 45 k-points, 4 steps) to 2.7 h (40 atoms, 27 k-points, 5 steps) on 32 vCPUs (AMD EPYC), summing to 3.9 h.", "r²SCAN relaxation in a fixed cell (20 atoms, 81 k-points, spin-polarised, cell with vacuum, 7 steps): 27 min on 16 vCPUs (AMD EPYC).", "r²SCAN single point, 2 runs (spin-polarised, cell with vacuum): 7.4 min (20 atoms, 98 k-points) and 68 min (40 atoms, 56 k-points) on 16 vCPUs (AMD EPYC).", "r²SCAN single point, 5 runs (spin-polarised): from 29 min (10 atoms, 1,274 k-points) to 77 min (20 atoms, 196 k-points, cell with vacuum) on 32 vCPUs (Intel Xeon), summing to 4.4 h.", "r²SCAN single point, with its SCF unconverged, 5 runs (spin-polarised): from 15 min (10 atoms, 1,764 k-points) to 27 min (20 atoms, 196 k-points, cell with vacuum) on 16 vCPUs (AMD EPYC), summing to 91 min.", "r²SCAN single point, with its SCF unconverged, 2 runs (20 atoms, 728 k-points, spin-polarised): 23 to 51 min each on 32 vCPUs (AMD EPYC).", "r²SCAN single point, out of memory (20 atoms, 728 k-points, spin-polarised): 5 s on 32 vCPUs (AMD EPYC).", "r²SCAN relaxation in a fixed cell, out of memory (40 atoms, 36 k-points, spin-polarised, cell with vacuum): 5 s on 32 vCPUs (AMD EPYC).", "Together these used 422 vCPU-hours."]}}